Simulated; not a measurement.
{"formula": "BeCr2O4", "space_group": "Pnma", "property": "relaxed structure and formation energy", "method": {"name": "r²SCAN+U (U = 1 eV on Cr)", "program": "dft", "known_error": "On oxides and halides with a U in our tests, it missed measured formation enthalpies by 0.03 eV per atom and volumes by 1% on average. Its competing phases and elements may have used any of our builds. Put on one zero, their energies agreed within 0.13 meV per atom in nine of ten, but about one magnetic run in fifty ended in another state."}, "notes": ["A learned potential took the relaxation's first steps, and DFT finished it. No distortion of lower symmetry was looked for, except any that an order of spins or orbitals brings, so the crystal may be unstable against one.", "The hull is built from a list of measured and predicted phases of these elements, in the same method. Most of those were relaxed by a learned potential and then loosely by DFT, which in a few left the potential's cell as it was.", "The energies of the metals with a U, and of O₂, F₂ and Cl₂, each have a shift that is fitted to measured formation enthalpies.", "A label such as Cr1 counts that element's sites, in the structure's order.", "The formation energy is relative to hcp Be, Cr's fitted energy and O₂'s fitted energy.", "In our tests on oxides, the gap in r²SCAN with a U missed measured ones by 0.5 eV on average, and was about as often too wide as too narrow.", "r²SCAN+U can choose the wrong magnetic order, or give one to a crystal that really has none."], "structure": {"cell": {"a": 9.821, "b": 5.668, "c": 4.559}, "sites": [["Be", "4c", 0.0927, 0.25, 0.4303], ["Cr", "4a", 0, 0, 0], ["Cr", "4c", 0.2689, 0.25, 0.9968], ["O", "4c", 0.0928, 0.25, 0.7751], ["O", "4c", 0.4392, 0.25, 0.2278], ["O", "8d", 0.1631, 0.0231, 0.2593]], "relaxed_in": "r²SCAN+U (U = 1 eV on Cr)", "before_relaxation": {"source": "a calculated one from the Materials Project", "space_group": "Pnma", "cell": {"a": 9.811, "b": 5.708, "c": 4.542}, "sites": [["Be", "4c", 0.093, 0.25, 0.4307], ["Cr", "4a", 0, 0, 0], ["Cr", "4c", 0.2697, 0.25, 0.9974], ["O", "4c", 0.0923, 0.25, 0.7775], ["O", "4c", 0.4396, 0.25, 0.2296], ["O", "8d", 0.1634, 0.0231, 0.2603]]}}, "values": {"formation_energy_eV_per_atom": -2.584, "energy_above_hull_meV_per_atom": 0, "band_gap_eV": 3.04, "gap_is_direct": true, "least_direct_gap_eV": 3.04, "density_g_per_cm3": 4.63, "volume_Å3_per_atom": 9.06, "magnetic_order": "antiferromagnetic", "kind_of_order_is_decided_in_this_method": true, "net_moment_μB_per_formula_unit": 0.0, "dimensions_of_bonding": 3, "is_polar": false, "nearest_neighbours_Å": {"Be–O": 1.57, "Cr–O": 1.97}, "neighbours": {"Be": "4 O (1 at 1.57, 2 at 1.66 and 1 at 1.67 Å) [BeO₄ tetrahedron, angles 100 to 118°]", "Cr1": "6 O (2 at 1.97, 2 at 1.98 and 2 at 2.00 Å) [CrO₆ octahedron, angles 80 to 100°]", "Cr2": "6 O (1 at 1.98, 3 at 2.00 and 2 at 2.04 Å) [CrO₆ octahedron, angles 78 to 101°]", "O1": "1 Be at 1.57 Å and 3 Cr (2 at 1.97 and 1 at 2.00 Å)", "O2": "1 Be at 1.67 Å and 3 Cr at 1.98 Å", "O3": "1 Be at 1.66 Å and 3 Cr (2 at 2.00 and 1 at 2.04 Å)"}, "shortest_distances_of_other_pairs_Å": {"Be–Cr": 2.59, "Cr–Cr": 2.83, "Be–Be": 3.43}, "lowest_mixture_of_other_formulas": [{"formula": "Cr2O3", "space_group": "R-3c", "share_of_atoms": 0.714, "formation_energy_eV_per_atom": -2.375, "structure_is_from": "the Materials Project"}, {"formula": "BeO", "space_group": "P6_3mc", "share_of_atoms": 0.286, "formation_energy_eV_per_atom": -3.052, "structure_is_from": "the Materials Project"}], "energy_above_that_mixture_meV_per_atom": -15}, "measured": ["The measured magnetic order is antiferromagnetic, in a cycloid with a period of about 65 Å, at 2 K, by neutron diffraction, on a powder (Cein Mandujano et al., arXiv:2303.02806, 2023).", "The measured Néel temperature is about 26 K, by susceptibility and specific heat, on a polycrystal (Cein Mandujano et al., arXiv:2303.02806, 2023).", "A real order can be non-collinear, or repeat over a longer distance than any of the few arrangements that are calculated.", "Measured: density 4420 kg/m³.", "Measured: density 4420 kg/m³, or 4.42 g/cm³."], "notes_on_the_results": {"notes": ["Through its 4 O, Be shares edges with 3 Cr, and corners with 6 Cr. Through its 6 O, Cr1 shares edges with 2 Be and 4 Cr, and corners with 2 Be and 4 Cr (Cr–O–Cr 122 to 126°). Through its 6 O, Cr2 shares edges with 1 Be and 2 Cr, and corners with 4 Be and 8 Cr (Cr–O–Cr 122 to 129°).", "Learned potentials relaxed some other structures of this formula and put them higher, and DFT didn't calculate them. The nearest is in space group Fd-3m, and is estimated to lie about 75 meV per atom higher.", "The relaxed crystal is itself among the listed phases, one from the Materials Project, and the Materials Project or the COD lists a sample in its space group.", "Occupations of the d shells' natural orbitals, out of 1 for each spin, with U = 1 eV on Cr: Cr1, majority 0.98 × 3, 0.32, 0.31 and minority 0.25, 0.24, 0.10, 0.09, 0.08; Cr2, majority 0.98 × 3, 0.31, 0.30 and minority 0.23, 0.22, 0.08 × 2, 0.07.", "The band gap is direct, at Γ. The valence bands are as high at a point near k = (0.04, 0.5, 0.19), to within 0.01 eV. Here k is in the reciprocal axes of the conventional cell."]}, "run_times": {"relaxation_and_ground_state": ["The learned potential PET-OMat, first guess at the structure, which DFT may not use (28 atoms): 10 s on 4 vCPUs (AMD EPYC).", "r²SCAN+U single point, 7 runs (28 atoms): from 14 s (36 k-points, spin-polarised) to 32 s (40 k-points, spin-polarised, light settings) on 4 vCPUs (AMD EPYC), summing to 2.7 min.", "r²SCAN+U single point, 36 runs (spin-polarised): from 9 s (28 atoms, 40 k-points, light settings) to 34 s (28 atoms, 150 k-points) on 16 vCPUs (AMD EPYC), summing to 8.3 min.", "r²SCAN+U relaxation (28 atoms, 36 k-points, spin-polarised, 6 steps): 20 s on 4 vCPUs (AMD EPYC 9R45).", "r²SCAN+U relaxation, 2 runs (28 atoms, 40 k-points, spin-polarised, 5 steps): 17 to 21 s each on 16 vCPUs (AMD EPYC).", "r²SCAN+U single point with band energies, 3 runs (28 atoms, 150 k-points, spin-polarised): from 36 s (bands at 15 k-points) to 90 s (bands at 109 k-points) on 16 vCPUs (AMD EPYC), summing to 2.8 min.", "Together these used 3.3 vCPU-hours."]}}